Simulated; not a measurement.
{"material": "amorphous SiO₂/largely crystalline HfO₂ with an oxide layer of 75% Sm and 25% Ta", "family": "dipole layers between amorphous silica and largely crystalline hafnia", "design": {"dopant": "Sm", "codopant": "Ta", "share": 25}, "added_cations_1e14_per_cm2": {"Sm": 5.44, "Ta": 1.81}, "method": "Learned potentials made this structure. NEP89 quenched the two films, and PET-MAD relaxed them, and then, with every mass set to 25 u, melted the middle of the stack at 5000 K, held it at 3200 K for 4.5 ps, cooled it to 1400 K in 9 ps and then to 100 K, and relaxed it. r²SCAN in our DFT code at 500 eV (PAW, Γ point, dipole correction) then relaxed it for up to 12 steps, towards 0.12 eV/Å. Atoms tagged 0 stayed where the potentials put them, and those tagged 2 moved as one body. The undoped stacks' and crystalline oxides' values were calculated beforehand in our DFT code, with the same PAW files. A threshold shift is the vacuum step of a blank, which is the same stack with a layer of HfO₂, less this stack's. The learned potential is poor for open 4f shells, so it melted Y in place of Sm, and only the DFT relaxation tells the two apart. There Sm is trivalent, with its 4f electrons held in the core, so their levels are left out of the gap.", "check_against_measurements": "This method missed its check: for six elements, differences between mean shifts were 0.32 V off, where 0.25 was allowed and predicting no change gives 0.44. That supports a large change's direction, and not its size. The other quantities are unchecked. No measured shift was compared for Sm.", "limits": "There is no silicon channel, gate metal or fixed charge, and the layer was put at the interface by hand. The potentials have no explicit long-range electrostatics. PET-MAD's energies favour large dipoles more than r²SCAN's do, so it probably exaggerates differences between layers. The slab's free faces can set its gap. The melt's height is fixed by an assumed volume for each oxide, which the added thickness mostly repeats.", "note": "This is one small glass. Its step scatters from glass to glass by 0.6 to 1.2 V, depending on the layer, so only the mean of many is a prediction. A state's shares are as our DFT code divides it among the atoms, and another division would give other shares.", "caution": "Some of these results are doubtful; see the notes after them.", "zero_of_the_shifts": "The blank only adds HfO₂ to HfO₂, which should shift nothing, yet its vacuum step lies 0.26 ± 0.05 V from that of the stack with no layer, for an unknown cause. So the zero of these shifts is unsure by about that much, and those from the blank were mostly more negative than the measured ones.", "threshold_shift_of_all_cells_V": {"mean": -0.351, "standard_error": 0.07, "cells": 128, "mean_from_the_stack_with_no_layer": -0.087}, "r2SCAN": {"vacuum_step_hafnia_less_silica_eV": -2.09, "slab_gap_eV": 3.515, "highest_filled_state_shares": {"Si": 0.03, "O": 0.95, "Hf": 0.0, "Ta": 0.0, "Sm": 0.01}, "lowest_empty_state_shares": {"Si": 0.0, "O": 0.42, "Hf": 0.58, "Ta": 0.0, "Sm": 0.0}, "threshold_shift_V": 0.115, "largest_force_left_eV_per_angstrom": 0.11, "dopants": {"Sm": {"effective_coordination_number": 5.63, "oxygen_bond_angstrom": 2.339, "share_of_its_oxygens_on_Si": 0.5, "share_of_its_oxygens_on_Hf": 0.53}, "Ta": {"effective_coordination_number": 4.93, "oxygen_bond_angstrom": 1.965, "share_of_its_oxygens_on_Si": 0.55, "share_of_its_oxygens_on_Hf": 0.27}}, "Si_O_Si_bridges": 38, "oxygens_on_one_Si": 20, "O_O_bonds": 0}, "structure_from_the_learned_potentials": {"cell_angstrom": [10.5, 10.5, 29.0], "elements": "Si Si O O O Si O Si Si O O Si O O Si O O O O O O Si O O Si Si Si Si O O O Si O O O O Si O Si O O O O O Si O O O Si O O Si O Si O O Si O O O Si O Si O O O O O Si O Si O O O O Hf O Hf O Hf O O Hf O Hf Hf O O Hf O O O Hf O Hf O Hf O O O Hf O Hf O Hf Hf O Hf O O O O O O O O O O O O Hf O O O O Hf Hf O O Hf O O O Hf Hf Hf O Hf O O Hf O O O O O O Ta O O O Ta Sm Sm Sm O O O Sm O O O O Sm Sm O", "tags": "0110110001000111101101101011110110011101111111001001001110100000110001002121111122221222211212122111112211122121112121212212121212222122211122111111111111111111111111", "positions_angstrom": [[5.265, 9.789, 6.087], [7.559, 5.744, 9.124], [1.948, 10.206, 20.087], [4.364, 3.748, 6.492], [8.592, 5.18, 10.245], [1.46, 5.755, 12.301], [2.082, 4.79, 7.143], [4.171, 7.804, 8.101], [0.012, 1.104, 6.814], [2.719, 1.49, 12.471], [4.382, 6.175, 7.82], [0.307, 8.926, 5.823], [2.952, 1.602, 7.297], [8.857, 0.272, 11.15], [8.671, 9.124, 11.013], [3.673, 4.937, 15.799], [7.716, 2.384, 12.317], [5.263, 8.869, 7.465], [9.812, 2.839, 10.75], [9.316, 8.408, 12.332], [6.665, 4.502, 8.613], [3.596, 7.938, 11.259], [1.789, 2.937, 9.024], [0.81, 10.486, 5.926], [8.528, 1.864, 10.958], [8.231, 9.89, 6.059], [2.648, 8.419, 15.099], [6.5, 7.419, 11.344], [5.646, 4.009, 13.352], [9.618, 5.88, 15.562], [0.596, 0.721, 8.312], [4.573, 5.253, 17.086], [3.729, 5.331, 18.497], [3.448, 6.298, 5.451], [4.139, 8.991, 5.161], [7.045, 8.923, 11.099], [2.46, 0.247, 11.408], [7.618, 2.124, 9.639], [2.056, 1.378, 8.63], [2.464, 6.838, 11.61], [9.233, 8.412, 9.653], [3.43, 9.451, 11.786], [6.52, 6.719, 9.889], [5.397, 1.394, 12.885], [9.999, 4.369, 10.205], [3.076, 7.035, 14.352], [1.498, 8.148, 5.032], [10.365, 4.466, 8.619], [3.133, 1.26, 16.87], [6.758, 9.815, 5.401], [2.825, 8.132, 7.242], [6.334, 3.102, 9.408], [8.307, 6.558, 7.912], [2.994, 7.885, 5.634], [3.917, 8.007, 9.671], [2.826, 0.66, 9.849], [6.055, 2.8, 12.399], [8.932, 0.849, 6.451], [7.371, 6.654, 12.432], [9.318, 9.075, 5.133], [3.603, 5.219, 6.712], [0.397, 2.699, 6.704], [4.455, 2.186, 7.099], [5.073, 0.924, 6.262], [5.693, 3.289, 10.878], [0.594, 5.138, 11.086], [5.297, 2.321, 8.498], [10.45, 8.149, 7.241], [1.056, 3.74, 7.812], [4.977, 7.346, 11.981], [9.045, 8.014, 8.07], [8.076, 9.159, 7.492], [2.204, 5.796, 23.909], [7.187, 6.092, 14.784], [9.199, 5.796, 23.905], [9.536, 3.641, 18.299], [10.471, 8.052, 18.445], [1.838, 8.881, 18.418], [0.448, 5.116, 18.088], [7.414, 5.336, 19.873], [9.192, 2.986, 23.965], [2.198, 0.545, 23.915], [0.45, 1.837, 23.543], [0.454, 0.584, 21.959], [7.994, 6.643, 16.458], [9.206, 9.675, 22.445], [9.204, 0.547, 23.917], [0.449, 3.31, 22.157], [3.951, 7.086, 23.541], [2.102, 7.8, 16.559], [7.739, 2.893, 19.135], [5.701, 8.235, 23.968], [7.765, 8.515, 19.573], [5.697, 0.545, 23.901], [8.209, 9.899, 16.046], [7.459, 0.578, 21.959], [2.202, 4.423, 22.438], [8.866, 10.048, 20.275], [3.843, 8.56, 18.598], [2.348, 3.271, 20.363], [5.091, 0.699, 14.696], [5.596, 4.514, 20.354], [9.196, 4.421, 22.439], [7.437, 5.832, 21.959], [6.658, 2.306, 17.248], [4.14, 3.345, 19.325], [7.535, 8.39, 17.536], [5.694, 4.425, 22.442], [2.204, 2.988, 23.966], [2.235, 4.461, 13.029], [2.201, 8.238, 23.967], [8.12, 5.378, 18.004], [10.434, 1.981, 18.925], [5.447, 3.913, 17.519], [7.456, 8.556, 22.156], [9.353, 4.55, 20.277], [5.696, 5.793, 23.92], [8.829, 7.007, 20.23], [3.939, 0.576, 21.954], [5.506, 6.564, 16.727], [5.702, 9.667, 22.438], [5.694, 2.986, 23.966], [8.815, 8.222, 15.175], [3.952, 8.552, 22.148], [6.312, 7.029, 19.625], [3.946, 1.836, 23.535], [0.187, 6.424, 19.61], [3.948, 3.3, 22.14], [5.454, 1.843, 19.354], [7.45, 7.085, 23.543], [0.454, 8.556, 22.146], [0.456, 5.833, 21.954], [7.444, 3.306, 22.146], [1.27, 1.562, 20.195], [0.454, 7.089, 23.537], [2.203, 9.674, 22.44], [3.955, 5.829, 21.957], [7.239, 0.991, 19.901], [2.938, 2.437, 17.949], [9.178, 0.626, 14.922], [7.447, 1.839, 23.537], [9.206, 8.236, 23.969], [0.293, 1.945, 13.336], [7.459, 0.467, 17.858], [6.172, 9.722, 20.2], [9.014, 4.694, 13.244], [3.088, 1.71, 15.217], [1.896, 2.692, 13.82], [0.895, 3.538, 15.229], [0.968, 10.258, 11.501], [2.152, 0.053, 17.258], [8.93, 6.444, 13.636], [5.235, 8.928, 17.096], [5.037, 5.892, 14.102], [1.39, 5.707, 15.689], [4.758, 0.852, 16.868], [1.502, 9.283, 14.429], [4.004, 9.342, 15.269], [10.446, 10.066, 13.344], [8.536, 3.017, 16.66], [0.499, 6.426, 13.437], [1.961, 7.256, 19.909], [6.546, 1.972, 15.297], [9.049, 2.845, 14.509], [4.131, 6.94, 19.979], [6.451, 9.782, 15.257]]}, "structure_after_r2SCAN": {"cell_angstrom": [10.5, 10.5, 29.0], "elements": "Si Si O O O Si O Si Si O O Si O O Si O O O O O O Si O O Si Si Si Si O O O Si O O O O Si O Si O O O O O Si O O O Si O O Si O Si O O Si O O O Si O Si O O O O O Si O Si O O O O Hf O Hf O Hf O O Hf O Hf Hf O O Hf O O O Hf O Hf O Hf O O O Hf O Hf O Hf Hf O Hf O O O O O O O O O O O O Hf O O O O Hf Hf O O Hf O O O Hf Hf Hf O Hf O O Hf O O O O O O Ta O O O Ta Sm Sm Sm O O O Sm O O O O Sm Sm O", "tags": "0110110001000111101101101011110110011101111111001001001110100000110001002121111122221222211212122111112211122121112121212212121212222122211122111111111111111111111111", "positions_angstrom": [[5.265, 9.789, 6.087], [7.554, 5.748, 9.112], [2.145, 10.578, 20.056], [4.364, 3.748, 6.492], [8.595, 5.218, 10.239], [1.516, 5.888, 12.206], [2.082, 4.79, 7.143], [4.171, 7.804, 8.101], [0.012, 1.104, 6.814], [2.83, 1.629, 12.422], [4.382, 6.175, 7.82], [0.307, 8.926, 5.823], [2.952, 1.602, 7.297], [8.913, 0.335, 11.126], [8.706, 9.2, 10.956], [3.912, 5.203, 15.729], [7.805, 2.492, 12.27], [5.263, 8.869, 7.465], [9.863, 2.89, 10.718], [9.327, 8.456, 12.28], [6.665, 4.502, 8.613], [3.623, 8.075, 11.218], [1.791, 2.938, 9.02], [0.81, 10.486, 5.926], [8.58, 1.925, 10.917], [8.231, 9.89, 6.059], [2.88, 8.728, 15.081], [6.523, 7.527, 11.256], [5.844, 4.167, 13.321], [9.758, 6.091, 15.41], [0.596, 0.721, 8.312], [4.781, 5.558, 17.024], [3.896, 5.632, 18.406], [3.448, 6.298, 5.451], [4.139, 8.991, 5.161], [7.08, 9.023, 11.008], [2.523, 0.367, 11.402], [7.642, 2.144, 9.615], [2.056, 1.378, 8.63], [2.509, 6.954, 11.506], [9.276, 8.433, 9.64], [3.474, 9.566, 11.783], [6.522, 6.763, 9.842], [5.496, 1.551, 12.869], [10.015, 4.428, 10.198], [3.213, 7.338, 14.307], [1.498, 8.148, 5.032], [10.365, 4.466, 8.619], [3.314, 1.594, 16.836], [6.758, 9.815, 5.401], [2.825, 8.132, 7.242], [6.344, 3.106, 9.389], [8.307, 6.558, 7.912], [2.994, 7.885, 5.634], [3.937, 8.116, 9.642], [2.878, 0.701, 9.83], [6.167, 2.938, 12.367], [8.932, 0.849, 6.451], [7.332, 6.787, 12.404], [9.318, 9.075, 5.133], [3.603, 5.219, 6.712], [0.397, 2.699, 6.704], [4.455, 2.186, 7.099], [5.073, 0.924, 6.262], [5.732, 3.365, 10.857], [0.635, 5.22, 11.033], [5.297, 2.321, 8.498], [10.45, 8.149, 7.241], [1.056, 3.74, 7.812], [5.011, 7.495, 11.903], [9.045, 8.014, 8.07], [8.076, 9.159, 7.492], [2.436, 6.193, 23.869], [7.391, 6.455, 14.754], [9.432, 6.192, 23.866], [9.746, 3.995, 18.262], [10.605, 8.426, 18.39], [2.007, 9.257, 18.373], [0.647, 5.471, 17.997], [7.64, 5.73, 19.823], [9.425, 3.383, 23.925], [2.431, 0.942, 23.875], [0.683, 2.234, 23.503], [0.687, 0.98, 21.92], [8.272, 6.99, 16.395], [9.439, 10.072, 22.406], [9.437, 0.944, 23.877], [0.682, 3.707, 22.117], [4.184, 7.482, 23.501], [2.356, 8.149, 16.561], [7.96, 3.268, 19.12], [5.934, 8.632, 23.928], [8.079, 8.896, 19.526], [5.93, 0.942, 23.862], [8.447, 10.228, 16.084], [7.692, 0.975, 21.919], [2.435, 4.82, 22.398], [9.134, 10.444, 20.257], [3.989, 9.023, 18.639], [2.57, 3.656, 20.338], [5.288, 0.957, 14.709], [5.807, 4.93, 20.302], [9.429, 4.818, 22.4], [7.67, 6.229, 21.919], [6.86, 2.64, 17.215], [4.358, 3.7, 19.294], [7.825, 8.711, 17.507], [5.927, 4.822, 22.402], [2.436, 3.384, 23.926], [2.338, 4.649, 12.961], [2.434, 8.634, 23.927], [8.389, 5.76, 17.974], [10.639, 2.333, 18.904], [5.669, 4.243, 17.487], [7.688, 8.953, 22.116], [9.589, 4.928, 20.227], [5.929, 6.19, 23.88], [9.07, 7.384, 20.25], [4.172, 0.973, 21.914], [5.707, 6.874, 16.721], [5.935, 10.064, 22.398], [5.927, 3.382, 23.926], [9.106, 8.578, 15.17], [4.185, 8.949, 22.108], [6.592, 7.433, 19.512], [4.179, 2.233, 23.495], [0.375, 6.777, 19.532], [4.181, 3.697, 22.101], [5.682, 2.213, 19.33], [7.683, 7.482, 23.503], [0.687, 8.953, 22.106], [0.688, 6.23, 21.914], [7.677, 3.702, 22.107], [1.5, 1.938, 20.145], [0.687, 7.486, 23.497], [2.436, 10.07, 22.4], [4.188, 6.226, 21.917], [7.475, 1.374, 19.87], [3.145, 2.75, 17.953], [9.43, 0.958, 15.011], [7.68, 2.236, 23.497], [9.439, 8.632, 23.929], [0.424, 2.16, 13.251], [7.669, 0.798, 17.853], [6.435, 10.088, 20.144], [9.118, 4.959, 13.015], [3.271, 1.994, 15.187], [2.024, 2.867, 13.749], [1.056, 3.731, 15.177], [1.023, 10.396, 11.492], [2.292, 0.417, 17.215], [9.03, 6.668, 13.508], [5.499, 9.256, 17.163], [5.25, 6.168, 13.978], [1.608, 5.967, 15.615], [4.933, 1.171, 16.857], [1.755, 9.634, 14.433], [4.26, 9.614, 15.232], [10.501, 10.175, 13.393], [8.699, 3.383, 16.663], [0.611, 6.648, 13.326], [2.124, 7.606, 19.831], [6.751, 2.268, 15.278], [9.184, 3.161, 14.459], [4.362, 7.281, 19.909], [6.721, 10.103, 15.236]]}, "notes_on_the_results": {"known_limit": "Where our DFT code holds a lanthanide's 4f shell in the core, it uses pslibrary's PAW files with an added f projector. That projector was set by agreement with VASP, so a repeat in VASP isn't wholly independent. "}, "run_times": ["melt and quench of 2 cells with the learned potential PET-MAD, 64 runs (166 atoms): 3,091 to 5,809 s each on 4 vCPUs (AMD EPYC, Intel Xeon).", "r²SCAN relaxation in our DFT code, 128 runs (166 atoms): 147 to 1,119 s each on 16 vCPUs (AMD EPYC, Intel Xeon).", "HSE06 single point in our DFT code, 4 runs (166 atoms): 480 to 665 s each on 16 vCPUs (AMD EPYC)."]}